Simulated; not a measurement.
{"formula": "Sc3RhC4", "space_group": "Immm", "property": "electric field gradients and quadrupole couplings", "method": {"name": "r²SCAN", "program": "dft", "known_error": "In our tests on 74 crystals, 83 quadrupole couplings of various elements lay typically 10% from the measured ones, and within 25% four times in five, though small ones can be far off."}, "notes": ["The gradients are for atoms at rest. Vzz is the tensor's principal value of largest size. A coupling is the size of eQVzz/h, for the isotope's tabulated quadrupole moment Q (Stone, IAEA, INDC(NDS)-0833, 2021). A site's number counts its element's sites in the structure's order.", "The remaining notes are on the crystal's structure and ground state.", "A measured crystal that otherwise matches it is reported with a distortion to a lower symmetry, which the calculated one lacks."], "caution": "Some of these results are doubtful; see the notes after them.", "structure": {"cell": {"a": 3.393, "b": 4.473, "c": 12.209}, "sites": [["Sc", "2a", 0, 0, 0], ["Sc", "4j", 0.5, 0, 0.3108], ["Rh", "2c", 0.5, 0.5, 0], ["C", "8l", 0, 0.3394, 0.3713]], "relaxed_in": "r²SCAN", "starting_structure": "a calculated one from the Materials Project"}, "values": {"sites": {"Sc1": {"Vzz_1e21_V_per_m2": -2.89, "asymmetry": 0.64, "Vzz_axis": "along b", "isotope": "45Sc", "quadrupole_coupling_size_MHz": 15.4, "highest_NQR_line_MHz": 3.15}, "Sc2": {"Vzz_1e21_V_per_m2": -2.21, "asymmetry": 1.0, "isotope": "45Sc", "quadrupole_coupling_size_MHz": 11.8, "highest_NQR_line_MHz": 2.25}, "Rh": {"Vzz_1e21_V_per_m2": 4.7, "asymmetry": 0.37}, "C": {"Vzz_1e21_V_per_m2": 1.65, "asymmetry": 0.94}}}, "ground_state": {"method": "r²SCAN", "program": "dft", "energy_above_hull_meV_per_atom": 0, "magnetic_order": "none"}, "notes_on_the_results": {"notes": ["At Rh and C, a coarser mesh of k-points may change the gradient by up to a quarter, or by 0.04 × 10²¹ V/m² where it is small.", "Where the asymmetry is near 1, Vzz's sign and axis say little."]}, "run_times": {"this_property": ["r²SCAN single point with electric field gradients, 2 runs (8 atoms): 7 s (2,160 k-points) and 13 s (4,608 k-points) on 16 vCPUs."]}}